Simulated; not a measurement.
{"formula": "BaZr(BO3)2", "space_group": "R-3", "property": "point defect", "of": {"defect": "O vacancy"}, "method": {"name": "DD-RSH-CAM supercell at one k-point, with the atoms held where r²SCAN left them after a search in PBEsol, and corrected for its size", "program": "VASP 6.6.1, with our DFT code for the band gap and the permittivities, and pydefect 0.10.1 for the correction", "known_error": "Seven anion vacancies' levels were 0.2 eV from measured ones on average."}, "notes": ["Charges from +2 to −2 were calculated, in a supercell of 60 atoms whose images lie 9.7 Å apart. There, at one mean-value k-point, away from Γ, VASP relaxed nine defect structures with PBEsol, and then, with r²SCAN, the best at each charge that the defect held. A relaxation stops, often at its first step in the second functional, once it is predicted to gain under 4 meV more in the first or 8 meV in the second, and that gain is counted. One that runs out of steps may have up to 50 meV left. The size correction (after Kumagai and Oba) uses a static permittivity of 13.1 to 14.2 by axis.", "The remaining notes are on the crystal's structure and ground state.", "The gap in r²SCAN is typically 20 to 30% too narrow, by our tests."], "caution": "Some of these results are doubtful; see the notes after them.", "structure": {"cell": {"a": 5.182, "c": 16.957}, "sites": [["Ba", "3a", 0, 0, 0], ["Zr", "3b", 0, 0, 0.5], ["B", "6c", 0, 0, 0.2384], ["O", "18f", 0.0345, 0.4619, 0.9066]], "relaxed_in": "r²SCAN", "starting_structure": "a calculated one from the Alexandria database"}, "values": {"host_band_gap_eV": 8.17, "stable_charges": [2, 0, -1, -2], "further_charges_may_be_stable": true, "transition_levels": [{"charges": "+2/0", "above_valence_band_eV": 4.77, "below_conduction_band_eV": 3.4}, {"charges": "0/-1", "above_valence_band_eV": 6.72, "below_conduction_band_eV": 1.45}, {"charges": "-1/-2", "above_valence_band_eV": 7.32, "below_conduction_band_eV": 0.85}]}, "ground_state": {"method": "r²SCAN", "program": "our DFT code", "energy_above_hull_meV_per_atom": 0, "magnetic_order": "none"}, "notes_on_the_results": {"notes": ["VASP then ran DD-RSH-CAM on five of the defect's structures and on the perfect cell, with the atoms held. Those are the states that were stable in r²SCAN or might become so, and the hybrid hasn't tested any other charge. The valence-band top is the perfect cell's highest level, moved by r²SCAN's step from its k-point to the true top, and the gap of 8.2 eV is DD-RSH-CAM's by our DFT code. DD-RSH-CAM's share of exact exchange falls from 100% at short range to 30% at long range, which is the inverse of the crystal's electronic permittivity, and is half way between at 0.3 Å. Where a band edge is made of d levels whose shell isn't full, DD-RSH-CAM's gap can be far too wide: by 1 to 3 eV in the monoxides from MnO to NiO (Liu et al., 2020, J. Phys.: Condens. Matter 32, 015502). In our tests it is 0.7 eV too wide in TiO₂, whose shell is empty, and in LiCoO₂, whose cobalt has no moment, it is 6.5 eV where HSE06 gives 4.2.", "As the Fermi level rises through the gap, the defect's charge goes from +2 to 0, then −1, then −2. (+2/0) lies 4.77 eV above the valence-band top and 3.40 eV below the conduction-band bottom. It takes more than one electron at once, but there the charge +1 lies 0.04 eV higher, so near that a negative U isn't shown. (0/−1) lies 6.72 eV above the valence-band top and 1.45 eV below the conduction-band bottom. (−1/−2) lies 7.32 eV above the valence-band top and 0.85 eV below the conduction-band bottom.", "Counting from the valence-band top, the study from r²SCAN's energies, in HSE06's gap of 6.1 eV, has (+2/0) at 3.32 eV; (0/−1) at 5.20 eV; (−1/−2) at 5.73 eV. That puts (+2/0) 2.73 eV, (0/−1) 0.86 eV and (−1/−2) 0.33 eV below HSE06's conduction-band bottom.", "At a charge of +2, its nearest B (at first 1.37 Å away) moves about 0.4 Å outwards. At a charge of 0, its nearest B (at first 1.37 Å away) moves about 0.3 Å inwards. At a charge of −1, with one unpaired electron and 65% of the atoms' spin on one Zr, its nearest B (at first 1.37 Å away) moves about 0.3 Å inwards. At a charge of −2, its nearest B (at first 1.37 Å away) moves about 0.3 Å inwards.", "At a charge of 0, DD-RSH-CAM leaves a force of 0.8 eV/Å, net of any in the perfect cell, on an atom, so that state might gain up to some tenths of an eV by relaxing.", "In the study in r²SCAN, the last electron at a charge of −1 and −2 is bound hardly more deeply, if at all, than one that traps itself in the perfect crystal, which gains 0.72 eV with its self-interaction avoided. So it may belong or pass to the host, and those charges may not be stable.", "Another form of this crystal is 1 meV per atom lower, so this one may be unstable to a distortion that this supercell can't hold."]}, "run_times": {"this_property": ["Our DFT code, r²SCAN DFPT permittivity and Born charges with their ground state (10 atoms, 81 k-points, further k-points of its own for the field's response): 8 s on 16 vCPUs (Intel Xeon).", "Our DFT code, RPA@r²SCAN dielectric matrix at one q-point with its ground state (10 atoms, 4 k-points, 1,180 empty bands, 150 eV screening cutoff): 10 s on 16 vCPUs (Intel Xeon).", "Our DFT code, DD-RSH-CAM single point (10 atoms, 50 k-points): 31 s on 16 vCPUs (Intel Xeon).", "Our DFT code, DD-RSH-CAM's screened stand-in single point with band energies (10 atoms, 50 k-points, bands at 1 k-point): 13 s on 16 vCPUs (AMD EPYC).", "Our DFT code, r²SCAN single point (10 atoms, 81 k-points): 5 s on 4 vCPUs (Intel Xeon).", "Our DFT code, HSE06 single point with band energies (10 atoms, 50 k-points, bands at 1 k-point): 13 s on 16 vCPUs (Intel Xeon).", "Our DFT code, r²SCAN single point with band energies (10 atoms, 196 k-points, bands at 4 k-points): 8 s on 4 vCPUs (Intel Xeon).", "Our DFT code, r²SCAN DFPT Γ-point phonons, permittivity and Born charges with their ground state (10 atoms, 81 k-points, further k-points of its own for the field's response): 11 s on 16 vCPUs (AMD EPYC).", "pydefect, finite-size charge corrections, 17 runs: 1 to 3 s each on 4 vCPUs, summing to 38 s.", "Its runs, timed or not, include those on the perfect crystal, and the semilocal search for the defect's structures."]}}